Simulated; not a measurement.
{"formula": "Fr2DyAgCl6", "space_group": "Fm-3m", "property": "electric field gradients and quadrupole couplings", "method": {"name": "r²SCAN+rVV10", "program": "our DFT code", "known_error": "In our tests on 74 crystals, 83 quadrupole couplings of various elements lay typically 10% from the measured ones, and within 25% four times in five, though small ones can be far off."}, "notes": ["The gradients are for atoms at rest. Vzz is the tensor's principal value of largest size. A coupling is the size of eQVzz/h, for the isotope's tabulated quadrupole moment Q (Stone, IAEA, INDC(NDS)-0833, 2021).", "Any hyperfine field from the 4f moments of Dy is left out.", "The values leave out spin–orbit coupling.", "The remaining notes are on the crystal's structure and ground state.", "Nearly all the compounds of Fr from which the hull is built are copies of like elements' compounds, so a missing competing phase is likelier than usual.", "Dy is calculated as trivalent, with its 4f electrons held in the core, so their moment and levels are left out. Its PAW file is pslibrary's, regenerated with an added f projector that was set by agreement with VASP.", "r²SCAN+rVV10 puts Cu's and Ag's filled d levels too high, so such a compound's gap is typically 1 to 2 eV too narrow, and can close.", "The ground state's values with spin–orbit coupling are our DFT code's without it, plus the changes that VASP finds in r²SCAN, since our DFT code can't add it with our PAW files that hold 4f electrons in the core."], "values": {"sites": {"Fr": {"Vzz_1e21_V_per_m2": 0.0}, "Ag": {"Vzz_1e21_V_per_m2": 0.0}, "Dy": {"Vzz_1e21_V_per_m2": 0.0}, "Cl": {"Vzz_1e21_V_per_m2": 5.72, "asymmetry": 0.0, "Vzz_axis": "along ⟨100⟩ (along its bonds to Ag and Dy)", "isotope": "35Cl", "quadrupole_coupling_size_MHz": 11.3, "highest_NQR_line_MHz": 5.65}}}, "structure": {"cell": {"a": 10.666}, "sites": [["Fr", "8c", 0.25, 0.25, 0.25], ["Ag", "4a", 0, 0, 0], ["Dy", "4b", 0.5, 0.5, 0.5], ["Cl", "24e", 0.2545, 0, 0]], "relaxed_in": "r²SCAN+rVV10", "starting_structure": "a guess, made by putting other elements into another crystal's structure, with its cell estimated from like compounds, by learned potentials and a fit to DFT's volumes"}, "ground_state": {"method": "r²SCAN+rVV10", "program": "our DFT code", "energy_above_hull_meV_per_atom": 0, "magnetic_order_without_4f_moments": "none"}, "notes_on_the_results": {"notes": ["Among the atoms of Cl, Vzz lies along 3 different directions.", "By Löwdin's projections, Cl's p orbital along the axis of Vzz holds 1.79 electrons, and the two across it 1.90 each on average. These counts move charge from anions to cations, so they compare only between sites with like neighbours, and to about 0.03 electron. In our tests an imbalance of under 0.2 electron followed the gradient poorly."]}, "run_times": {"this_property": ["Our DFT code, r²SCAN+rVV10 single point with electric field gradients (10 atoms, 5×5×5 k-mesh): 14 s on 4 vCPUs (Intel Xeon).", "Our DFT code, r²SCAN+rVV10 single point (10 atoms, 5×5×5 k-mesh): 24 s on 4 vCPUs (Intel Xeon).", "Together these used 2.5 vCPU-minutes."]}}